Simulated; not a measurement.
{"formula": "FeGeF6", "space_group": "P-1", "property": "magnetic ground state among collinear orders", "method": {"name": "r²SCAN+U (U = 2.5 eV on Fe)", "program": "dft", "known_error": "On oxides and halides with a U in our tests, it told rightly whether a magnet has a net moment or is an antiferromagnet in 158 of 184, missed measured ordered moments by 0.3 μB on average, and gave an order to 10 of 11 that really have none. Its competing phases and elements may have used one too. Put on one zero, their energies agreed within 0.13 meV per atom in nine of ten, but about one magnetic run in fifty ended in another state."}, "notes": ["The moments are spins alone, and a site's is that within a sphere whose radius is about 0.4 of its atom's shortest bond.", "In our tests on five chlorides and bromides, the gap in r²SCAN with a U was up to 1.5 eV too narrow. We have tested no fluoride, whose gap may be several eV too narrow.", "With a U, an order of the d orbitals can distort a crystal far more than it really does."], "caution": "Some of these results are doubtful; see the notes after them.", "values": {"magnetic_order": "antiferromagnetic", "kind_of_order_is_decided_in_this_method": true, "net_moment_μB_per_formula_unit": 0.0, "site_moments_μB": {"Fe": [3.5, -3.5]}, "list_of_orders": [{"order": "the ground state's order (spins opposed in all of the Fe–Fe pairs at 4.93 Å, none at 5.00 Å, all at 5.03 Å, all at 5.33 Å and none at 5.35 Å)", "energy_meV_per_magnetic_atom": -1.4}, {"order": "spins opposed in none of the Fe–Fe pairs at 4.93 Å, none at 5.00 Å, none at 5.03 Å, all at 5.33 Å and all at 5.35 Å", "energy_meV_per_magnetic_atom": -1.2}, {"order": "spins opposed in all of the Fe–Fe pairs at 4.93 Å, all at 5.00 Å, none at 5.03 Å, none at 5.33 Å and all at 5.35 Å", "energy_meV_per_magnetic_atom": -1.2}, {"order": "spins opposed in none of the Fe–Fe pairs at 4.93 Å, all at 5.00 Å, all at 5.03 Å, all at 5.33 Å and all at 5.35 Å", "energy_meV_per_magnetic_atom": -0.8}, {"order": "parallel spins", "energy_meV_per_magnetic_atom": 0}]}, "structure": {"cell": {"a": 4.933, "b": 5.004, "c": 5.334, "alpha": 63.06, "beta": 62.73, "gamma": 60.84}, "sites": [["Fe", "1a", 0, 0, 0], ["Ge", "1h", 0.5, 0.5, 0.5], ["F", "2i", 0.1412, 0.3972, 0.7351], ["F", "2i", 0.2658, 0.8509, 0.2712], ["F", "2i", 0.4033, 0.7312, 0.7262]], "relaxed_in": "r²SCAN+U (U = 2.5 eV on Fe)", "starting_structure": "a calculated one, made by putting other elements into a structure from the Materials Project or the Crystallography Open Database and relaxing it with the learned potential PET-OMat"}, "ground_state": {"method": "r²SCAN+U", "program": "dft", "energy_above_hull_meV_per_atom": 0}, "notes_on_the_results": {"notes": ["By their coarse meshes of k-points, the list's energies can be several meV off.", "The crystal's relaxation began in space group R-3 with 8 atoms in the primitive cell, and didn't keep that symmetry.", "Spins are opposed in all of the Fe–Fe pairs at 4.93 Å and in none at 5.00 Å. The spins form alternating (101) layers, 3.6 Å apart.", "This is the lowest state found from nine collinear starts. The list's distances and energies, per Fe, are from rougher runs with fewer k-points, on the structure relaxed from parallel spins. With the full k-points, and relaxed only where that promised a gain, this state lies 1.4 meV per Fe below parallel spins. Relaxing this order promised next to no gain, so its structure is the one to which the parallel start relaxed. The list leaves out further states, from −0.8 up.", "The electrons with a U may settle in several states, and this is the lowest that a search found in this cell. The orbitals with a U have less symmetry than the starting structure, and the atoms were free to follow. A run that starts from free atoms' orbitals, with high parallel spins, ends instead in a metal. Before DFT's relaxation, which may have begun from a structure that a learned potential had relaxed, that lies 104 meV per atom above the lowest state that a search of the orbitals finds."]}}